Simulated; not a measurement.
{"formula": "Mg3PdPt2In3", "space_group": "P-62m", "property": "optical response and colour of a metal", "method": {"name": "r²SCAN", "program": "dft", "known_error": "In our tests on 21 metals, its reflectance near 633 nm missed the measured one by 4 percentage points in the median, but by 19 to 28 in copper, TiN and AuAl₂, and in an earlier test by 38 in VN."}, "notes": ["The spectrum is that of independent particles, without local fields or spin–orbit coupling. The free electrons' damping isn't calculated, but taken as 0.1 eV. The transitions between bands are smeared by 0.1 eV, and their lifetimes, which would smooth peaks and dips, are left out.", "A reflectance is a flat surface's at normal incidence, and the colour is that of its mirror reflection in daylight. They and ε are means over polarisations. The film is free-standing and has that mean ε, and the sunlight is AM1.5G. The sphere is far smaller than the wavelength, and a value for a range is a mean over photon energy.", "The lowest plasmon is taken as the first energy at which ε₁ rises through zero with an ε₂ under 2, or under 5 if that zero is sharp. The strongest peak of energy loss can lie far higher. Over 8 eV ε₁ often grazes zero, so the plasmon can be many eV wide, and another zero could have counted. Its energy hasn't been tested against measurement."], "values": {"unscreened_plasma_energy_of_free_electrons_eV": 5.58, "least_unscreened_plasma_energy_over_polarisations_eV": 5.08, "polarisation_of_plasmon_and_onset": "across c", "lowest_plasmon_eV": 12.49, "interband_onset_eV": null, "reflectance_percent": {"450 nm": 53, "550 nm": 74, "633 nm": 76, "650 nm": 76}, "permittivity_at_633_nm": {"ε1": -17, "ε2": 17}, "interband_ε2": {"0.5 eV": 69, "0.75 eV": 45, "1 eV": 45, "1.25 eV": 44, "1.5 eV": 29, "2 eV": 15, "3 eV": 7.8, "5 eV": 5.5}, "plasmonic_quality_−ε1/ε2_at_633_nm": 1.0, "colour_CIELAB": {"L*": 89, "a*": -4, "b*": 15, "C*": 16}, "sunlight_absorbed_by_an_opaque_piece_percent": 27, "daylight_through_a_10_nm_film_percent": 30, "width_of_hyperbolic_range_eV": 0.0, "absorption_of_a_small_sphere_in_water_um2_per_um3": {"400 to 700 nm": 23, "700 to 1350 nm": 3.0}, "mean_interband_ε2_from_800_to_2500_nm": 44}, "structure": {"cell": {"a": 7.596, "c": 3.364}, "sites": [["Mg", "3f", 0.3906, 0, 0], ["Pd", "1a", 0, 0, 0], ["Pt", "2d", "1/3", "2/3", 0.5], ["In", "3g", 0.7183, 0, 0.5]], "relaxed_in": "r²SCAN", "starting_structure": "a calculated one from the Alexandria database"}, "ground_state": {"method": "r²SCAN", "program": "dft", "energy_above_hull_meV_per_atom": 51, "magnetic_order": "none"}, "notes_on_the_results": {"notes": ["The free electrons' plasma energy is 5.58 eV (5.8 across c and 5.1 along c). The plasmon is given for light polarised across c, where the crystal conducts best. With the transitions between bands, the lowest plasmon lies at 12.49 eV, where that polarisation's ε₁ rises through zero and ε₂, with the free electrons' part, is 1.2.", "Up to 8 eV, the mean ε₂ of the transitions between bands has local peaks of 9.6 at 3.4 eV and 4.1 at 6.9 eV. For light polarised across c, the ε₂ of the transitions between bands is already over 1 at 0.3 eV, the lowest energy that is looked at, so no onset is given. A clear window, in which it stays under 1 just above the plasmon, is looked for only where the plasmon lies under 5 eV.", "At 633 nm, depending on the polarisation, it reflects 78% across c and 72% along c, a contrast of 6 points.", "The absorption of a small sphere of it in water has no strong, clear peak between 0.5 and 5 eV, but rises to 92 μm² per μm³ by 5 eV. The sphere's plasmon needs ε₁ near −3.5 and a small ε₂."]}, "run_times": {"this_property": ["r²SCAN single point with independent-particle optics (9 atoms, 468 k-points, 128 bands, k·p interpolation between the k-points): 2.0 min on 4 vCPUs (AMD EPYC)."]}}